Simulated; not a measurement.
{"film": "amorphous In–Zn oxide (In:Zn = 1:3)", "defect": "an oxygen vacancy", "method": "Plane-wave PAW DFT in VASP 6.6.1, with the potentials In_d, Ga_d_GW, Zn, O and H, at 450 eV, in a periodic amorphous cell of about 72 metal atoms, made self-consistent at the one k-point (¼, ¼, ¼). Each run begins with a rough one in PBEsol, which in a charged cell gives a BRMIX warning, as it starts from neutral atoms. Every run is a single point at a structure that r²SCAN relaxed in our DFT code, in a cell that a learned potential had quenched. A defect's structure is a minimum from a search about one site. It needn't be the lowest there, nor its charge the stable one. The cell has one defect for about 100 O, and a uniform background cancels any charge. Its O are matched to the perfect film's by the least movement, which also names any vacant site, and a distance from the defect is from the nearest of that site and its H. The O K edge is the absorption of X-rays by one O's 1s electron, in the dipole approximation, as the mean of three polarisations. The cell is made self-consistent, without spin, with a whole 1s electron or half of one taken from that O and from the cell, in the meta-GGA r²SCAN or LAK. With that density held, the empty levels are found at four special k-points. A line's energy is its level, plus the cost in total energy of the whole hole in the same functional, plus one constant for each method, which puts crystalline ZnO's highest peak at 537.6 eV, the median of seven published spectra, which span 1.1 eV. Lines are Gaussians, 1 eV wide at half height, and there are no vibrations or excitations of a second electron. Everything is for 528 to 548 eV. The edge is where the cross-section first reaches 0.25 Mb, the mean energy is weighted by it, and a peak is a maximum that stands out by 3% of the highest. An initial-state shift is the depth of r²SCAN's 1s level with no hole, less the mean in the perfect cell. For that, the levels of the half of the atoms that lie furthest from the defect are aligned with the perfect cell's. The O is the hydroxyl's, or at a vacancy the one within 4 Å whose level the vacancy changes most, up or down. It's compared with the O at the same site of the perfect film. A film's spectrum would be the mean over all its O. The initial-state shifts aren't corrected for the charged defect's periodic images or background. In, Ga and Zn count as bonded to O within 2.65, 2.35 and 2.5 Å, and to H within 2.45, 2.2 and 2.25, and H to O within 1.3.", "film's_making": "The film is modelled by 7 cubic, periodic and stoichiometric cells of 153 atoms, with no surface and no hydrogen of their own. A learned potential cooled each from a melt, at 30 K/ps from 1,900 to 700 K, at no pressure. Most compositions were cooled more slowly, but those like this one then tend to crystallise. 3 more of this film's cells were dropped for beginning to crystallise. r²SCAN relaxed the cells to zero pressure, though a cube keeps a shear stress of about 1 GPa, and aged them: it put a vacancy (neutral, and +2) or a proton at each O, or a hydride beside each metal atom, relaxed, undid that and relaxed again, and kept any form that was over 0.04 eV lower with no O–O or metal–metal bond. A wider search can still find lower ones. A sputtered or ALD film isn't made so, and its structure may differ.", "known_errors": "At three sites in r²SCAN with a whole hole, a 3×3×3 mesh in place of the four k-points changed the cross-section by 1% on average, and moved the edge and peaks by at most 0.1 eV, though a faint peak can come or go. No larger cell was tried, and no second code has repeated a spectrum.", "lab_check": "Six measured peaks of crystalline β-Ga₂O₃, In₂O₃ and Mg(OH)₂ were compared with our nearest ones. On the scale that we had fixed beforehand, from the highest peaks of ZnO and MgO, r²SCAN's with a whole hole were 1.0 eV off on average, or 30% of the peaks' spacing, which misses our bar of 15%. That matched different peaks of MgO, so after seeing the spectra we set the scale here on ZnO alone. On it the miss is 0.5 eV (15%) with a whole hole in either functional, which is no fresh test. Half a hole does as well on the oxides, but gives no separate first peak in the hydroxide. The heights weren't checked, and we found no measured spectrum of a film like these or of a defect.", "series": "O K edges: oxygen vacancies in amorphous In–Zn oxide (In:Zn = 1:3)", "cell": {"name": "cell 1, site 94", "atoms_with_no_defect": "In18 Zn54 O81", "side_Å": 12.35, "film's_density_g/cm³": 6.03}, "charge": "+2", "metals_about_the_vacant_site_in_the_perfect_film": "In2Zn", "atoms_within_4_Å_of_the_defect_or_described_below,_by_their_numbers_in_this_cell,_xyz_in_Å": "the vacant site: 0.00 0.00 0.00; In 11: -1.07 1.61 1.27; Zn 62: 1.11 0.17 -2.06; O 129: -1.38 -0.39 2.09; In 7: 0.17 -1.85 1.98; O 116: 2.06 -0.96 1.55; Zn 46: -0.90 -2.27 -1.29; O 123: -0.09 -1.12 -2.60; O 135: 0.76 1.56 2.27; Zn 48: 2.35 1.03 1.39; O 127: 0.07 -2.94 0.22; O 94: 1.18 2.05 -1.92; O 113: -2.54 -1.64 -0.48; O 145: -2.89 1.33 0.30; Zn 35: -3.13 0.02 -1.30; O 90: 2.82 -0.77 -1.73; O 151: -0.81 3.31 -0.31; Zn 28: 3.19 -1.65 0.08; Zn 31: -2.91 -1.59 1.48; Zn 71: 2.13 3.14 -0.54; O 143: 3.45 1.70 -0.04", "O": "atom 123", "is": "the most changed O within 4 Å", "neighbours_(and_how_many_O_each_metal_has)": "Zn at 1.84 Å (3 O), Zn at 1.92 Å (4 O), Zn at 2.01 Å (4 O), Zn at 2.12 Å (5 O)", "from_the_defect_Å": 2.83, "in_the_perfect_film": "Zn at 1.92 Å (4 O), Zn at 1.93 Å (4 O), Zn at 1.96 Å (4 O), Zn at 2.02 Å (5 O)", "moved_from_there_Å": 0.13, "initial-state_shift_in_r²SCAN_eV": 0.11, "of_which_the_change_from_the_perfect_film_eV": 0.53, "absorption_in_the_perfect_film": {"cross-section_in_Mb_at_every_0.5_eV_from_528_eV": {"r²SCAN, whole hole": "0.00 0.00 0.00 0.00 0.00 0.02 0.05 0.12 0.19 0.29 0.45 0.69 0.90 0.93 0.82 0.80 0.89 0.94 0.83 0.69 0.72 0.76 0.70 0.67 0.68 0.66 0.65 0.63 0.56 0.48 0.41 0.37 0.33 0.30 0.28 0.29 0.33 0.38 0.44 0.46 0.46", "r²SCAN, half a hole": "0.00 0.00 0.00 0.01 0.02 0.06 0.11 0.16 0.22 0.31 0.45 0.64 0.81 0.82 0.76 0.83 0.99 1.07 0.94 0.82 0.86 0.88 0.84 0.83 0.84 0.82 0.85 0.81 0.73 0.63 0.55 0.47 0.40 0.37 0.35 0.37 0.42 0.49 0.51 0.52 0.51", "LAK, whole hole": "0.00 0.00 0.00 0.00 0.01 0.02 0.06 0.13 0.22 0.34 0.52 0.75 0.89 0.87 0.77 0.76 0.86 0.89 0.78 0.65 0.69 0.73 0.68 0.65 0.66 0.63 0.61 0.59 0.53 0.46 0.39 0.35 0.32 0.29 0.27 0.28 0.32 0.37 0.43 0.45 0.45"}, "peaks_in_eV_(and_Mb)": {"r²SCAN, whole hole": "534.3 (0.94), 536.4 (0.94), 538.4 (0.76)", "r²SCAN, half a hole": "534.2 (0.84), 536.4 (1.07), 538.3 (0.89), 541.1 (0.85)", "LAK, whole hole": "534.1 (0.90), 536.4 (0.90), 538.4 (0.73)"}, "edge_eV": {"r²SCAN, whole hole": 532.32, "r²SCAN, half a hole": 532.22, "LAK, whole hole": 532.15}, "mean_energy_eV": {"r²SCAN, whole hole": 538.92, "r²SCAN, half a hole": 539.22, "LAK, whole hole": 538.83}}, "absorption_with_the_defect": {"cross-section_in_Mb_at_every_0.5_eV_from_528_eV": {"r²SCAN, whole hole": "0.00 0.00 0.00 0.00 0.01 0.03 0.10 0.21 0.30 0.35 0.46 0.60 0.78 0.97 0.97 0.82 0.74 0.83 0.90 0.85 0.77 0.78 0.77 0.67 0.58 0.51 0.48 0.51 0.52 0.46 0.40 0.39 0.40 0.38 0.33 0.30 0.28 0.31 0.36 0.37 0.38", "r²SCAN, half a hole": "0.00 0.00 0.00 0.00 0.02 0.07 0.16 0.25 0.29 0.37 0.48 0.59 0.73 0.89 0.89 0.80 0.83 0.93 1.04 1.02 0.96 0.98 0.93 0.84 0.76 0.67 0.65 0.67 0.64 0.56 0.52 0.52 0.50 0.44 0.39 0.34 0.35 0.41 0.42 0.42 0.43", "LAK, whole hole": "0.00 0.00 0.00 0.00 0.01 0.07 0.16 0.25 0.29 0.35 0.49 0.64 0.82 0.96 0.90 0.74 0.69 0.79 0.84 0.80 0.73 0.75 0.75 0.66 0.56 0.49 0.46 0.49 0.50 0.45 0.38 0.37 0.38 0.35 0.31 0.28 0.27 0.30 0.35 0.36 0.37"}, "peaks_in_eV_(and_Mb)": {"r²SCAN, whole hole": "534.7 (1.00), 537.0 (0.90), 538.7 (0.79), 541.8 (0.52)", "r²SCAN, half a hole": "534.7 (0.91), 537.2 (1.05)", "LAK, whole hole": "534.6 (0.97), 537.0 (0.84), 538.7 (0.76), 541.8 (0.50)"}, "edge_eV": {"r²SCAN, whole hole": 531.68, "r²SCAN, half a hole": 531.51, "LAK, whole hole": 531.49}, "mean_energy_eV": {"r²SCAN, whole hole": 538.67, "r²SCAN, half a hole": 538.95, "LAK, whole hole": 538.57}}, "change_from_the_perfect_film_eV": {"edge": {"r²SCAN, whole hole": -0.63, "r²SCAN, half a hole": -0.71, "LAK, whole hole": -0.66}, "mean energy": {"r²SCAN, whole hole": -0.25, "r²SCAN, half a hole": -0.26, "LAK, whole hole": -0.26}}, "run_times": ["r²SCAN ground state, with core levels and field gradients, in VASP, 2 runs (152 to 153 atoms): 464 to 511 s each on 16 vCPUs (AMD EPYC, Intel Xeon).", "r²SCAN single point with a core hole, and its absorption at that density, in VASP, 2 runs (152 to 153 atoms): 1,014 to 1,345 s each on 16 vCPUs (AMD EPYC).", "r²SCAN single point with half a core hole, and its absorption at that density, in VASP, 2 runs (152 to 153 atoms): 1,477 to 1,728 s each on 16 vCPUs (Intel Xeon).", "LAK single point with a core hole, and its absorption at that density, in VASP, 2 runs (152 to 153 atoms): 1,444 to 1,473 s each on 16 vCPUs (AMD EPYC, Intel Xeon).", "LAK ground state, with core levels and field gradients, in VASP, 2 runs (152 to 153 atoms): 387 to 685 s each on 16 vCPUs (AMD EPYC, Intel Xeon)."]}